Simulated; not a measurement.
{"formula": "BaCa5Au6", "space_group": "P2/m", "property": "Bader charges", "method": {"name": "r²SCAN, with Bader's analysis of the density", "program": "our DFT code", "known_error": "In our tests on over 100 crystals, our DFT code's and VASP's mean charges of an element differed by 0.01 e in the median, and by about 0.3 e at most, in perchlorates, where our DFT code's match a calculation with all the electrons."}, "notes": ["A Bader charge is not an oxidation state: in a salt it's usually smaller, and in an alloy it also counts how the atoms share the space.", "Our own script averages the atoms' charges, and gives any maximum of the density on a bond between two like atoms of a non-metal or metalloid to those atoms.", "Electrons between the atoms, as in an electride, count as an atom's unless the density has a maximum there.", "The values leave out spin–orbit coupling."], "structure": {"cell": {"a": 5.205, "b": 7.324, "c": 8.225, "beta": 108.1}, "sites": [["Ba", "1a", 0, 0, 0], ["Ca", "1b", 0, 0.5, 0], ["Ca", "2m", 0.3303, 0, 0.6605], ["Ca", "2n", 0.3334, 0.5, 0.6666], ["Au", "2j", 0.5, 0.2754, 0], ["Au", "4o", 0.1736, 0.2617, 0.3482]], "relaxed_in": "r²SCAN", "starting_structure": "a calculated one from the Alexandria database"}, "values": {"mean_charges_e": {"Ba": 1.16, "Ca": 1.39, "Au": -1.36}, "mean_basin_volumes_Å3": {"Ba": 25.3, "Ca": 14.1, "Au": 33.7}}, "ground_state": {"method": "r²SCAN", "program": "our DFT code", "energy_above_hull_meV_per_atom": 61, "magnetic_order": "none"}, "notes_on_the_results": {"notes": ["The remaining notes are on the crystal's structure and ground state.", "The crystal's structure is within 0.1 Å of space group Cmmm."]}, "run_times": {"this_property": ["Our DFT code, r²SCAN single point with Bader charges (12 atoms, 320 k-points): 28 s on 16 vCPUs (AMD EPYC)."]}}